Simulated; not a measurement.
{"formula": "Y2Ru", "space_group": "I4/mcm", "property": "electric field gradients and quadrupole couplings", "method": {"name": "r²SCAN", "program": "dft", "known_error": "In our tests on 74 crystals, 83 quadrupole couplings of various elements lay typically 10% from the measured ones, and within 25% four times in five, though small ones can be far off."}, "notes": ["The gradients are for atoms at rest. Vzz is the tensor's principal value of largest size. A coupling is the size of eQVzz/h, for the isotope's tabulated quadrupole moment Q (Stone, IAEA, INDC(NDS)-0833, 2021)."], "caution": "Some of these results are doubtful; see the notes after them.", "values": {"sites": {"Y": {"Vzz_1e21_V_per_m2": -8.15, "asymmetry": 0.99}, "Ru": {"Vzz_1e21_V_per_m2": -14.0, "asymmetry": 0.0, "Vzz_axis": "along c (towards a neighbouring Ru)", "isotope": "101Ru", "quadrupole_coupling_size_MHz": 156, "highest_NQR_line_MHz": 46.8}}}, "structure": {"cell": {"a": 6.782, "c": 6.372}, "sites": [["Y", "8h", 0.1837, 0.6837, 0], ["Ru", "4a", 0, 0, 0.25]], "relaxed_in": "r²SCAN", "starting_structure": "a calculated one from the Alexandria database"}, "ground_state": {"method": "r²SCAN", "program": "dft", "energy_above_hull_meV_per_atom": 30, "magnetic_order": "none"}, "notes_on_the_results": {"notes": ["By Löwdin's projections, Ru's d orbitals hold 7.63 electrons, and dxy + dx²−y² − (dxz + dyz)/2 − dz² is +0.04, with z along the axis of Vzz. These counts move charge from anions to cations, so they compare only between sites with like neighbours, and to about 0.03 electron. A positive imbalance makes Vzz more positive, but uneven p orbitals, which aren't counted, often outweigh it.", "At Y, a coarser mesh of k-points may change the gradient by up to a quarter, or by 0.04 × 10²¹ V/m² where it is small.", "Where the asymmetry is near 1, Vzz's sign and axis say little."]}, "run_times": {"this_property": ["r²SCAN single point with electric field gradients (6 atoms, 14×14×14 k-mesh): 7 s on 16 vCPUs (AMD EPYC).", "r²SCAN single point with electric field gradients (6 atoms, 11×11×11 k-mesh): 11 s on 4 vCPUs (AMD EPYC).", "r²SCAN single point (6 atoms, 576 k-points): 11 s on 4 vCPUs (AMD EPYC).", "Together these used 3.3 vCPU-minutes."]}}